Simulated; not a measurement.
{"formula": "NaFeI4", "space_group": "I-4", "property": "orbital make-up of the electronic states", "method": {"name": "r²SCAN+U+rVV10 (U = 2.5 eV on Fe), with Löwdin's projections of the states", "program": "our DFT code", "known_error": "In our tests on eleven compounds of Cr to Ni, VASP's U, which acts on other orbitals than our DFT code's, gave the d states 1 to 9 points more of the valence edge, in one made the lowest empty state another band's, and moved the d states' centre up by up to 0.4 eV and the anion's p down by up to 0.6 in the five where those were compared, while another choice of orbitals often changes a share by 10 to 60% of itself."}, "notes": ["Our DFT code projects the states on free atoms' orbitals, made orthogonal by Löwdin's method, and our own script averages over energy, so counts and shares are approximate.", "A shell's centre is the mean energy of the middle 80% of its filled states, over all its element's atoms, and its marks are the means around their 10% and 90% points. Its count includes its share of the bonds, so a formally empty shell has one too.", "Energies are from the valence-band top, and states are counted down to −12 eV, or −17 for I 5p. A shell may have gaps between its marks, so its centre is a mean and needn't be a level. Weight in a distant band can pull a mark far out, and the centre too.", "The U lowers the filled states of the shell that it acts on and raises the empty ones, so these figures depend on its size.", "The shares of the highest filled and the lowest empty state are means over any states that are degenerate with them. Those within 0.3 eV can differ, since a flatter band nearby can outweigh that state.", "The rest of the states lies in shells that aren't named, such as most elements' outer s, or in no orbital, as between the atoms. Most metals' empty p shells aren't projected on, so their neighbours' counts and shares take in part of that weight.", "These states are calculated without spin–orbit coupling, which would split I 5p.", "The remaining notes are on the crystal's structure and ground state.", "In our tests on five chlorides and bromides, the gap in r²SCAN with a U was up to 1.5 eV too narrow.", "With spin–orbit coupling a gap in r²SCAN+U+rVV10 is usually too narrow, so it needn't be nearer the real one than the gap without.", "r²SCAN+U+rVV10 can choose the wrong magnetic order, or give one to a crystal that really has none."], "caution": "The crystal's structure or ground state is in some doubt; see the notes after the results.", "values": {"filled_shells": {"Fe 3d": {"electrons_per_atom": 6.1, "centre_eV": -5.33, "lower_mark_eV": -6.0, "upper_mark_eV": -1.3}, "I 5p": {"electrons_per_atom": 5.5, "centre_eV": -1.21, "lower_mark_eV": -2.6, "upper_mark_eV": -0.2}}, "shares_within_0.3_eV_of_the_valence_band_top_percent": {"I 5p": 95, "Fe 3d": 3, "the rest": 1}, "shares_within_0.3_eV_of_the_conduction_band_bottom_percent": {"Fe 3d": 67, "I 5p": 30, "the rest": 3}, "shares_of_the_highest_filled_state_percent": {"I 5p": 95, "Fe 3d": 4, "the rest": 1}, "shares_of_the_lowest_empty_state_percent": {"Fe 3d": 64, "I 5p": 31, "the rest": 5}}, "structure": {"cell": {"a": 6.667, "c": 11.467}, "sites": [["Na", "2a", 0, 0, 0], ["Fe", "2c", 0, 0.5, 0.25], ["I", "8g", 0.1955, 0.2414, 0.3706]], "relaxed_in": "r²SCAN+U+rVV10 (U = 2.5 eV on Fe)", "starting_structure": "a calculated one, made by putting other elements into a structure from the Materials Project or the Crystallography Open Database and relaxing it with the learned potential PET-OMat"}, "ground_state": {"method": "r²SCAN+U+rVV10", "program": "our DFT code", "energy_above_hull_meV_per_atom": 102, "magnetic_order": "antiferromagnetic"}, "notes_on_the_results": {"notes": ["The remaining notes are on the crystal's structure and ground state.", "Another structure of this formula, one built by analogy with a form of NaFeBr₄, in space group Pnma, lies 36 meV per atom below the crystal."]}, "run_times": {"this_property": ["Our DFT code, r²SCAN+U+rVV10 single point with density of states (12 atoms, 48 k-points, 405-point k-mesh for the density of states, spin-polarised): 78 s on 16 vCPUs (AMD EPYC)."]}}